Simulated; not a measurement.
{"formula": "K2HfF6", "space_group": "C2/c", "property": "refractive index and optical absorption", "method": {"name": "r²SCAN by independent particles, moved to HSE06's gap, without excitons, local fields, phonons or spin–orbit coupling", "program": "dft", "known_error": "In our tests on 54 crystals with direct gaps over 1.2 eV, it missed the refractive index measured below the gap by 3% on average, while Abbe numbers were about a quarter too high, and absorption near the edge was often only half the measured."}, "notes": ["The onsets rest on HSE06's gap, which is too narrow in such halides, and leave out excitons, which lower a real edge and so take back part of that error. In our tests on five, that gap lay from 1.5 eV under the measured edge of absorption to 0.3 above it.", "Coordinates of k are in the reciprocal axes of the conventional cell.", "The remaining notes are on the crystal's structure and ground state.", "The gap of a halide in r²SCAN is typically 25 to 35% too narrow, by our tests."], "structure": {"cell": {"a": 6.552, "b": 11.387, "c": 6.87, "beta": 90.95}, "sites": [["K", "8f", 0.021, 0.1561, 0.0024], ["Hf", "4e", 0, 0.4516, 0.25], ["F", "8f", 0.0337, 0.4011, 0.954], ["F", "8f", 0.1899, 0.3062, 0.2766], ["F", "8f", 0.2095, 0.0132, 0.2801]], "relaxed_in": "r²SCAN", "starting_structure": "a calculated one from the Materials Project"}, "values": {"refractive_index_at_long_wavelengths": 1.49, "electronic_permittivity": 2.22, "refractive_index_at_589_nm": 1.5, "refractive_index_at_589_nm_by_polarisation": {"at 24° from c": 1.48, "along b": 1.5, "at 23° from a": 1.51}, "birefringence_at_long_wavelengths": 0.025, "birefringence_at_589_nm": 0.026, "abbe_number": 100, "onset_of_direct_absorption_at_1_per_μm_eV": 9.22, "onset_above_band_gap_eV": 0.43, "onset_of_direct_absorption_at_10_per_μm_eV": 9.59, "direct_absorption_at_589_nm_per_μm": 0, "efficiency_of_an_ideal_solar_cell_0.5_μm_thick_by_direct_absorption_percent": 0.0}, "measured": ["Measured: refractive index 1.461 (monoclinic, single crystal, greatest principal value).", "Measured: refractive index 1.449 (monoclinic, single crystal, least principal value).", "Measured: refractive index 1.461 (at 589 nm, middle principal value)."], "ground_state": {"method": "r²SCAN", "program": "dft", "energy_above_hull_meV_per_atom": 0, "magnetic_order": "none"}, "notes_on_the_results": {"notes": ["Every transition is moved up by 1.63 eV, which makes the least direct gap 8.89 eV, as in HSE06. The band gap in HSE06 is 8.79 eV, and without phonons nothing is absorbed between the two.", "The transition across r²SCAN's least direct gap, at the zone-boundary point k = (0, 1, 0), is forbidden or nearly so: its Kane energy 2|p|²/m is under 0.01 eV. The first transition at that point whose mean Kane energy is 1 eV or more lies 2.16 eV higher.", "Direct absorption that is under 1 per μm, but can still matter in a thick piece, begins at the least direct gap of 8.89 eV.", "Some polarisation reaches 1 per μm at 9.17 eV, and at 9.31 eV all of them do, a spread of 0.13 eV. The first polarisation lies along b and the last along a, 90° apart.", "Up to 16 eV, the mean ε₂, smoothed, has peaks of 0.78 at 9.7 eV and 3.8 at 13.1 eV."]}, "run_times": {"this_property": ["HSE06 single point with band energies (18 atoms, 3×3×3 k-mesh, bands at 6 k-points): 24 s on 16 vCPUs (AMD EPYC).", "r²SCAN single point with independent-particle optics, 2 runs (18 atoms, 60 k-points): 19 s (1 k-point for the optics, 51 empty bands) and 12 min (73 empty bands) on 4 vCPUs (AMD EPYC).", "Together these used 55 vCPU-minutes."]}}